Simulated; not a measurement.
{"formula": "Ca3Al3NbSi2O14", "space_group": "P321", "property": "barrier to an ion's migration", "of": {"ion": "Ca", "charge": 2, "mechanism": "vacancy", "path": "the easiest"}, "method": {"name": "r²SCAN in a supercell, on paths from nudged elastic bands in the learned potential PET-MAD", "program": "The DFT code, with UPET 0.3.1 and ASE 3.30 for the paths", "known_error": "For doubly charged ions in crystals without moments we have compared only four barriers with measurements, which plain r²SCAN missed by 0.1 to 0.3 eV, three of them too low."}, "notes": ["The barrier is the least energy, above the lowest form of one isolated vacancy, at which the hops that were found join into an endless path. The energy to make the vacancy, its binding to other defects, and zero-point motion are left out.", "The supercell has 69 atoms and repeats every 9.4 Å, with the crystal's lattice held. The vacancy is made by removing Ca²⁺, against a uniform background charge, so no polaron goes with it.", "The potential's own figures and the size corrections come from structures that the learned potential PET-MAD relaxed and DFT didn't. The potential was trained on r²SCAN, and has no notion of charge.", "Each energy has its own size correction, for the strain between the defect and its periodic copies, which the potential finds in a cell of 276 atoms. By a sum over point charges, the charge's interaction with its copies makes the barrier too high by about 1.1 eV divided by the static permittivity, which wasn't calculated.", "The search follows a limited number of forms and hops, and can miss a lower path.", "Fixed settings of the search for hops, unless a run says otherwise: BFGS relaxes the defect's forms to 0.015 eV/Å or for 150 steps, whichever comes first. Each hop is first relaxed halfway along, in up to 5 of the roomiest ways past the atoms in between. Only hops that may bear on a barrier, and a few more, get a band, by one of those ways. Another way gets one only if its middle lies below that band's top, so a lower way can be missed. A band starts with 5 to 9 images between its ends, and has springs of 1 eV/Å² and the improved tangent. FIRE moves it to 0.3 eV/Å or for 25 steps, and then, with its top image climbing and looser limits for the others, to 0.04 eV/Å or for 80 steps. A band that passes a resting place is split there. A top image that hasn't settled is then moved on its own, by BFGS. A hop is given up if its ends relax to other places, if over 0.12 eV/Å is left on its top image, or if an atom jumps over 2.2 Å between images. In a larger cell BFGS relaxes each form and saddle to 0.01 eV/Å or for 110 steps, with a saddle kept from moving along its unstable mode, or along its band if none is found. It counts as lost there if its fastest atom's distance to one of its 4 nearest neighbours changes by over 0.3 Å. Any band still running 120 minutes into the search is stopped, and so is any relaxation at 180 minutes.", "Fixed settings of the denser bands in PET-MAD: up to 12 hops that still have no saddle, and may decide the easiest path or the barrier that was asked for, get such bands from two starts, and keep the lower. Those have 7 to 35 images between their ends, whatever number the run has set, and springs of 5 eV/Å². FIRE moves them whole for up to 250 steps, and only then do their top images climb, by BFGS. They are given up 220 minutes into the search, and in this potential the search's other two limits on time are 180 minutes longer than usual.", "Fixed settings of DFT's correction of a hop: it takes up to 10 quasi-Newton steps, which start from the potential's force constants and move no atom over 0.2 Å. They end once the next is predicted to change the energy by under 0.02 eV, or 0.06 after the last that is allowed, and that change is added. A saddle whose first forces reach 0.15 eV/Å (rms) is also tested by a step off it, if any step is left.", "The remaining notes are on the crystal's structure and ground state.", "In a wide-gap oxide of Ti, V, Nb, Ta, Mo or W, the gap in r²SCAN is typically 0 to 15% below the measured edge of absorption, by our tests."], "structure": {"cell": {"a": 8.011, "c": 4.911}, "sites": [["Ca", "3e", 0.4232, 0, 0], ["Al", "3f", 0.7435, 0, 0.5], ["Nb", "1a", 0, 0, 0], ["Si", "2d", "1/3", "2/3", 0.4558], ["O", "2d", "1/3", "2/3", 0.7812], ["O", "6g", 0.0905, 0.2269, 0.7579], ["O", "6g", 0.155, 0.6835, 0.3197]], "relaxed_in": "r²SCAN", "starting_structure": "a calculated one from the Materials Cloud three-dimensional crystals database, as copied in the data set Massive Atomic Diversity"}, "values": {"barrier_eV": 1.79, "path_crosses_the_crystal": "in the ab plane", "hops_calculated_in_DFT": [{"between": "two Ca sites", "length_Å": 4.14, "direction": "in the ab plane", "saddle_above_the_lowest_form_eV": 1.79}], "neighbours_of_the_moving_ion": {"at_the_limiting_saddle": "3 O at 2.17 to 2.21 Å, 3 more O at 2.70 to 2.79 Å and 2 Si at 2.94 to 3.24 Å", "nearest_other_atom_there": "O at 2.95 Å", "nearest_O_there_had_they_not_moved": "1.60 to 2.05 Å", "nearest_O_when_it_is_on_its_lattice_site": "6 at 2.36 to 2.62 Å"}, "size_correction_in_the_barrier_eV": 0.04, "by_the_learned_potential_alone": {"barrier_eV": 1.72, "energies_along_the_limiting_hop_without_size_correction_eV": [0.0, 0.32, 0.95, 1.35, 1.68, 1.28, 0.69, 0.21, 0.0], "limiting_hop_bows_by_Å": 0.4}}, "ground_state": {"method": "r²SCAN", "program": "dft", "energy_above_hull_meV_per_atom": 17, "magnetic_order": "none"}, "notes_on_the_results": {"notes": ["On the potential's vacancy and saddle, r²SCAN found forces of 0.45 eV/Å (rms). Relaxing them in r²SCAN moved atoms by up to 0.17 Å. That took 4 steps for the vacancy and 4 steps for the saddle.", "Of 3 candidate hops, the potential has a finished band for 2. With no correction for the cell's size, it has the limiting hop's top at 1.68 eV. The lowest hop that this calculation left to the potential is one of 4.91 Å along c, with its top at 2.72 eV. Those with no finished band include one of 5.87 Å along ⟨1 −1 0⟩, whose roughly relaxed middle lies at 4.94 eV.", "Joining hops into one network in all three directions takes 2.50 eV, by a calculation that rests partly on structures which only the potential relaxed.", "In the supercell the potential has 1.68 eV for the saddle that limits its own easiest path, and on the same structures, with no atom moved, a second potential, PET-OMat, has 1.58 eV."]}, "run_times": {"this_property": ["The learned potential PET-MAD, relaxations and nudged elastic bands for a vacancy's hops, then single points of the smaller cell in PET-OMat (68 atoms, at least 2 paths, minima and saddles relaxed again with 275 atoms): 5.9 min on 16 vCPUs (AMD EPYC).", "The learned potential PET-MAD, finite-difference Hessian to precondition DFT's steps, 2 runs (68 atoms): 87 to 90 s each on 4 vCPUs (AMD EPYC).", "r²SCAN single point, 11 runs (68 atoms, 1 k-point, charged cell): 10 to 20 s each on 4 vCPUs (AMD EPYC), summing to 2.8 min.", "Together these used 1.9 vCPU-hours."]}}